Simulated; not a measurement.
{"formula": "Zn2In2O5", "space_group": "R3m", "property": "Raman spectrum", "method": {"name": "harmonic modes at Γ, from force constants, Born charges and Raman tensors by perturbation theory in r²SCAN, with Placzek's formula for a powder's areas at 532 nm and 300 K, off resonance", "program": "The DFT code, with our own scripts for the modes, their symmetries and their areas", "known_error": "In our tests on 40 insulators, half of 110 measured Raman lines were met within 1.4%, and nine in ten within 7%; the line of largest area was the one that is measured strongest in 8 of 10 crystals (whose spectra we took from memory), and no efficiency was set against a measured one."}, "notes": ["Strongest means of largest area. Widths aren't calculated, and a narrow line may stand taller.", "Only a few kinds of bond are examined in naming a mode's motion, so it may also stretch others.", "Stability away from Γ wasn't calculated.", "The remaining notes are on the crystal's structure and ground state.", "The gap of an oxide of Zn, Cd, In or tetravalent Sn in r²SCAN is often half the real one."], "caution": "Some of these results are doubtful; see the notes after them.", "values": {"lines_allowed_by_symmetry": 16, "strongest_line_cm-1": 514, "strongest_line_percent_of_area": 79, "strongest_line_efficiency_1e-9_per_cm_per_sr": 360, "total_efficiency_1e-9_per_cm_per_sr": 450, "lines": [{"frequency_cm-1": 61, "symmetry": "E", "area_percent_of_strongest": 2, "kinetic_energy_and_motion": "In 78%"}, {"frequency_cm-1": 82, "symmetry": "E", "area_percent_of_strongest": "<1", "kinetic_energy_and_motion": "Zn 87%"}, {"frequency_cm-1": 105, "symmetry": "E", "area_percent_of_strongest": 2, "kinetic_energy_and_motion": "Zn 52%, In 40%"}, {"frequency_cm-1": 112, "symmetry": "A1", "area_percent_of_strongest": "<1", "kinetic_energy_and_motion": "In 52%, O 42%"}, {"frequency_cm-1": 187, "symmetry": "A1", "area_percent_of_strongest": 2, "kinetic_energy_and_motion": "Zn 89%"}, {"frequency_cm-1": 206, "symmetry": "A1", "area_percent_of_strongest": "<1", "kinetic_energy_and_motion": "O 49%, In 41%"}, {"frequency_cm-1": 246, "symmetry": "A1", "area_percent_of_strongest": "<1", "kinetic_energy_and_motion": "Zn 47%, In 45%"}, {"frequency_cm-1": 305, "symmetry": "E", "area_percent_of_strongest": "<1", "kinetic_energy_and_motion": "O 83%; stretches In–O"}, {"frequency_cm-1": 320, "symmetry": "E", "area_percent_of_strongest": 3, "kinetic_energy_and_motion": "O 89%; stretches Zn–O and In–O"}, {"frequency_cm-1": 336, "symmetry": "E", "area_percent_of_strongest": 1, "kinetic_energy_and_motion": "O 91%; stretches Zn–O"}, {"frequency_cm-1": 346, "symmetry": "E", "area_percent_of_strongest": "<1", "kinetic_energy_and_motion": "O 94%; stretches Zn–O and In–O"}, {"frequency_cm-1": 433, "symmetry": "A1", "area_percent_of_strongest": "<1", "kinetic_energy_and_motion": "O 91%; stretches In–O"}, {"frequency_cm-1": 514, "symmetry": "A1", "area_percent_of_strongest": 100, "kinetic_energy_and_motion": "O 96%; stretches In–O"}, {"frequency_cm-1": 576, "symmetry": "A1", "area_percent_of_strongest": "<1", "kinetic_energy_and_motion": "O 92%; stretches In–O and Zn–O"}, {"frequency_cm-1": 618, "symmetry": "A1", "area_percent_of_strongest": 12, "kinetic_energy_and_motion": "O 93%; stretches Zn–O"}, {"frequency_cm-1": 693, "symmetry": "E", "area_percent_of_strongest": "<1", "kinetic_energy_and_motion": "O 89%; stretches In–O"}], "optical_modes_by_where_symmetry_allows_them": {"Raman and infrared": "8A1 + 8E"}, "mean_electronic_permittivity": 4.44}, "structure": {"cell": {"a": 3.433, "c": 34.108}, "sites": [["Zn", "3a", 0, 0, 0], ["Zn", "3a", 0, 0, 0.1592], ["In", "3a", 0, 0, 0.4132], ["In", "3a", 0, 0, 0.5793], ["O", "3a", 0, 0, 0.0805], ["O", "3a", 0, 0, 0.2165], ["O", "3a", 0, 0, 0.3495], ["O", "3a", 0, 0, 0.4772], ["O", "3a", 0, 0, 0.9429]], "relaxed_in": "r²SCAN", "starting_structure": "a calculated one from the Alexandria database"}, "ground_state": {"method": "r²SCAN", "program": "dft", "energy_above_hull_meV_per_atom": 94, "magnetic_order": "none"}, "notes_on_the_results": {"notes": ["In the vibration at 514 cm⁻¹, with the largest move of an atom taken as 0.1 Å, the first-order changes of length include −0.01 to +0.03 Å for Zn–O (1.95 to 2.06 Å long, and changing most at 2.06) and −0.10 to 0.00 Å for In–O (1.98 to 2.23 Å long, and changing most at 2.17).", "For the three strongest lines, the sites with at least 15% of the kinetic energy are: O3 (50%) and O4 (45%) in the A1 line at 514 cm⁻¹; O5 (49%) and O2 (44%) in the A1 line at 618 cm⁻¹; O2 (48%), O4 (21%) and O3 (20%) in the E line at 320 cm⁻¹. An element's sites are numbered in the structure's order.", "With a least direct gap of only 1.31 eV in r²SCAN, the Raman strengths are rough, and in our test a gap of 1.2 eV gave ZnO the wrong strongest line. They grow fast as a gap narrows, so any error in the gap shows in them, and a laser of 2.33 eV that is near the real gap, or above it, gives other strengths, by resonance.", "Polar modes are given at their transverse frequencies, with only the Raman area that is scattered within about 15 cm⁻¹ of those. Their longitudinal and oblique waves scatter at other frequencies, up to 728 cm⁻¹, and are left out of the lines, the total and the shares."]}, "run_times": {"this_property": ["r²SCAN DFPT Γ-point phonons, permittivity and Born charges with their ground state (9 atoms, 200 k-points, further k-points of its own for the field's response): 5.8 min on 4 vCPUs (Intel Xeon Platinum 8259CL).", "r²SCAN DFPT Raman tensors and χ⁽²⁾ with their ground state (9 atoms, 100 k-points, 675-point k-mesh for the density and further k-points of its own for the field's response): 5.2 min on 16 vCPUs (AMD EPYC).", "Together these used 1.8 vCPU-hours."]}}